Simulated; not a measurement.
{"material": "A free film of monoclinic (P2₁/c) ZrO2 with (010) faces, 8 layers of cations thick, at its crystal's own lattice, bare", "series": ["A free film of ZrO2 with faces that come from the fluorite cube's {100}, 8 layers of cations thick, at its crystal's own lattice, bare. What changes is the phase and its face.", "A free film of monoclinic (P2₁/c) ZrO2 with (010) faces, at its crystal's own lattice, bare. What changes is the thickness.", "A free film of a compound in the phase monoclinic (P2₁/c) with (010) faces, 8 layers of cations thick, at its crystal's own lattice, bare. What changes is the compound."], "method": "Plane-wave PAW DFT in VASP 6.6.1, with static nuclei and a 600 eV cutoff, on a neutral periodic film of Zr16O32 with 14 Å of vacuum and a dipole correction. It was cut from the crystal's r²SCAN+rVV10 structure (indexed on a cell of 5.130, 5.234 and 5.291 Å at 90.0°, 99.1° and 90.0°), with a face of 5.130 × 5.291 Å at 80.9°. Energies are on a 2×2 k-mesh that is shifted off Γ. Levels are on a 2×2 one with Γ, which can miss a band's edge, and so are HSE06's energies, as differences from r²SCAN+rVV10's. One-shot HSE06 is HSE06's energy and levels on r²SCAN+rVV10's orbitals, without self-consistency. There is no vibrational energy, substrate or electrode. The learned potential PET-MAD, with an electrostatic term of ours, relaxed 162 arrangements of a face on 1 cut between the layers of cations, with the inside held, and then 10 whole films. It also relaxed 15 starts made from the forms that like films take at another thickness or strain, in a smaller cell or in a like compound. With steps from PET-MAD, r²SCAN+rVV10 relaxed 1 structure. No larger cell was searched, and no other phase unless this film or a like one fell into it. Every atom was free, with no symmetry. The other functionals' values are single points on that structure and on its crystal's. By our own marks, a film keeps its phase if at most a twentieth of its middle layers' bonds break, as few are new, and as vectors they lie within 0.42 Å of the crystal's on average. A bond that moves by over 1.2 Å counts as broken.", "known_errors": ["r²SCAN+rVV10's bare surface energies, as means over Wulff shapes, against 17 measured on oxides, nearly all by calorimetry on powders: 28% off on average (our mark is 25%), and 7 are too large in size; the changes between them are 79% off (mark 50%), and 37 of 49 go the right way. This missed our marks. The measurements disagree too: monoclinic ZrO2 has 3.45 J/m² by its heat of solution (Radha et al., 2009), and 1.93 by that of adsorbing water (Drazin and Castro, 2015).", "r²SCAN+rVV10's shifts of the outer atoms, against 18 from diffraction on TiO2, Al2O3, MgO and ZnO: 64% off on average (our mark is 40%), and 12 are too large in size; 16 of 18 have the right sign. This missed our marks.", "The crystals' ionisation energies in HSE06, one-shot or self-consistent, against 9 from photoemission on oxides and GaN: 7% off on average (our mark is 10%), and 3 are too large in size; the changes between them are 71% off (mark 50%), and 24 of 27 go the right way. This missed our marks.", "A search with twice the effort, from another seed, found a lower form, by over 0.02 J/m², in 0 of 40 bare films that keep their phase. The largest gain was 0.00 J/m², or 0% of their mean surface energy.", "The records give the forms so found, but a film with no such start may have missed as much.", "In PBEsol, Quantum ESPRESSO's energies for each area differ from VASP's by 1.1% on average, in 82 of our bare films.", "On average over the 319 of our bare ZrO2 films that had both, one-shot HSE06 differs from self-consistent HSE06 by 0.2% in the energy for each area, +0.05 eV (+0.6%) in the ionisation energy and +0.12 eV (+2.4%) in the gap."], "thickness_at_the_crystal's_density_nm": 2.09, "r²SCAN+rVV10_phase": "Of the 70 bonds that its middle has as cut, it has broken 2, and it has made 0 new. As vectors they lie 0.18 Å from the crystal's. The coordination there is 6.7. So it keeps its phase.", "energies": {"about": "The film's energy over that of its crystal, for the area of its two faces, so it's their mean.", "surface_energy_J_per_m2": {"r²SCAN+rVV10": 1.622, "r²SCAN": 1.408, "PBEsol": 1.35, "LDA": 1.598, "one-shot HSE06": 1.318, "HSE06": 1.319, "spread_as_percent_of_the_main_value": 19}, "the_compound's_usual_phase": "monoclinic (P2₁/c)", "the_film's_energy_over_that_phase's_crystal_meV_per_cation": {"r²SCAN+rVV10": 339.2, "r²SCAN": 294.4, "PBEsol": 282.2, "LDA": 334.1, "one-shot HSE06": 275.5, "HSE06": 275.7}}, "r²SCAN+rVV10_stress": {"about": "The film's stress beyond its crystal's, as the mean of its two faces. It's positive where a face would shrink, and x is along the cell's first axis.", "surface_stress_N_per_m": {"xx": 0.95, "yy": 4.47, "xy": 0.48}}, "levels_eV": {"the_top's_vacuum_over_the_bottom's": {"r²SCAN+rVV10": 0.0, "r²SCAN": 0.0, "PBEsol": 0.0, "LDA": 0.0, "HSE06": 0.0}, "about_the_edges": "Against the vacuum beside each face. The film's own edges are its last filled and first empty levels, wherever in the film they lie. The crystal's edges are those of the bulk, placed by the mean potential at the middle layers' cations, so they leave out surface states and confinement.", "the_film's_own_edges": {"r²SCAN+rVV10": {"top": {"ionisation_energy": 8.11, "electron_affinity": 4.17}, "bottom": {"ionisation_energy": 8.11, "electron_affinity": 4.17}, "gap": 3.94}, "one-shot HSE06": {"top": {"ionisation_energy": 8.85, "electron_affinity": 3.71}, "bottom": {"ionisation_energy": 8.85, "electron_affinity": 3.71}, "gap": 5.14}, "HSE06": {"top": {"ionisation_energy": 8.85, "electron_affinity": 3.82}, "bottom": {"ionisation_energy": 8.85, "electron_affinity": 3.82}, "gap": 5.04}}, "the_crystal's_edges": {"r²SCAN+rVV10": {"top": {"ionisation_energy": 8.08, "electron_affinity": 3.93}, "bottom": {"ionisation_energy": 8.08, "electron_affinity": 3.93}, "gap": 4.14}, "one-shot HSE06": {"top": {"ionisation_energy": 8.81, "electron_affinity": 3.5}, "bottom": {"ionisation_energy": 8.81, "electron_affinity": 3.5}, "gap": 5.31}, "HSE06": {"top": {"ionisation_energy": 8.81, "electron_affinity": 3.59}, "bottom": {"ionisation_energy": 8.81, "electron_affinity": 3.59}, "gap": 5.22}}}, "r²SCAN+rVV10_structure": {"about": "Coordinations are Hoppe's effective ones, with their weighted bond lengths. An anion's charge is Bader's, with its hydrogens'. A face's anions are those down to 1.2 Å under its outer layer of cations.", "space_group_within_0.05_A": "Pc", "its_cut_leaves_two_like_faces": true, "the_crystal": {"coordination": 6.7, "bond_A": 2.143, "bader_charge_e": 2.67, "anions": ["4 O on 3 cations at 2.10 Å, -1.31 e", "4 O on 4 cations at 2.21 Å, -1.36 e"]}, "layers_of_cations_from_the_top": {"coordination": [5.2, 6.5, 6.6, 6.7, 6.7, 6.6, 6.5, 5.2], "bond_A": [2.092, 2.145, 2.139, 2.141, 2.141, 2.139, 2.145, 2.092], "bader_charge_e": [2.62, 2.66, 2.67, 2.67, 2.67, 2.67, 2.66, 2.62]}, "spacings_between_them_A": [2.411, 2.66, 2.605, 2.628, 2.605, 2.66, 2.411], "their_changes_from_the_crystal's_percent": [-7.9, 1.6, -0.4, 0.4, -0.4, 1.6, -7.9], "each_face's_anions_and_any_foreign_ones_inside": {"top": ["2 O on 2 cations at 1.99 Å, -1.24 e", "2 O on 4 cations at 2.24 Å, -1.38 e"], "bottom": ["2 O on 2 cations at 1.99 Å, -1.24 e", "2 O on 4 cations at 2.24 Å, -1.38 e"]}, "cell_A": [[5.13, 0.0, 0.0], [0.84, 5.224, 0.0], [0.0, 0.0, 34.1]], "fractional_positions": {"O": "0.4975 0.5045 0.7946; 0.9992 0.0001 0.7942; 0.9980 0.5059 0.7406; 0.4985 0.0001 0.7394; 0.5072 0.4969 0.7184; 0.9932 0.0224 0.7166; 0.0966 0.6168 0.6663; 0.5364 0.0267 0.6591; 0.6064 0.5425 0.6453; 0.0630 0.1508 0.6420; 0.9290 0.8475 0.5907; 0.4485 0.0330 0.5773; 0.4381 0.5324 0.5758; 0.9263 0.3487 0.5633; 0.0668 0.6667 0.5131; 0.5484 0.9900 0.5023; 0.5484 0.4900 0.4977; 0.0669 0.1667 0.4869; 0.9264 0.8486 0.4367; 0.4381 0.0323 0.4242; 0.4485 0.5329 0.4227; 0.9290 0.3473 0.4093; 0.0630 0.6505 0.3580; 0.6064 0.0423 0.3547; 0.5364 0.5264 0.3409; 0.0967 0.1165 0.3337; 0.9933 0.5220 0.2834; 0.5073 0.9965 0.2816; 0.4985 0.4998 0.2606; 0.9981 0.0055 0.2594; 0.9991 0.4995 0.2058; 0.4974 0.0039 0.2054", "Zr": "0.7481 0.2510 0.7637; 0.2506 0.7526 0.7636; 0.7463 0.7419 0.6935; 0.2418 0.2618 0.6924; 0.2807 0.8002 0.6210; 0.7238 0.2313 0.6089; 0.7237 0.7215 0.5452; 0.2761 0.3001 0.5319; 0.2761 0.8001 0.4681; 0.7237 0.2214 0.4548; 0.7238 0.7311 0.3911; 0.2807 0.3000 0.3790; 0.2418 0.7614 0.3076; 0.7464 0.2415 0.3065; 0.2506 0.2522 0.2364; 0.7481 0.7506 0.2363"}}, "run_times": ["a crystal's r²SCAN+rVV10 relaxation in VASP, with steps from PET-MAD, 10 runs (12 to 24 atoms): 274 to 1,537 s each on 16 vCPUs (AMD EPYC, Intel Xeon).", "a search of the faces with the learned potential PET-MAD, 2 runs (48 atoms): 120 to 209 s each on 16 vCPUs (AMD EPYC).", "a film's r²SCAN+rVV10 relaxation in VASP, with steps from PET-MAD (48 atoms): 902 s on 16 vCPUs (AMD EPYC).", "relaxations with the learned potential PET-MAD, 2 runs (48 atoms): 40 to 42 s each on 8 vCPUs (AMD EPYC).", "a film's single points in VASP, in r²SCAN+rVV10, r²SCAN, PBEsol and the LDA, with Bader's charges by critic2 (48 atoms): 1,050 s on 16 vCPUs (AMD EPYC).", "a film's one-shot HSE06 single point in VASP, after one in r²SCAN+rVV10 (48 atoms): 878 s on 16 vCPUs (AMD EPYC).", "a film's HSE06 single point in VASP, after one in r²SCAN+rVV10 (48 atoms): 6,415 s on 32 vCPUs (AMD EPYC).", "a crystal's single points in VASP, in r²SCAN+rVV10, r²SCAN, PBEsol and the LDA, with Bader's charges by critic2 (12 atoms): 173 s on 8 vCPUs (AMD EPYC).", "a crystal's one-shot HSE06 single point in VASP, after one in r²SCAN+rVV10, 2 runs (12 atoms): 112 to 197 s each on 8 vCPUs (AMD EPYC).", "a crystal's HSE06 single point in VASP, after one in r²SCAN+rVV10 (12 atoms): 1,066 s on 16 vCPUs (AMD EPYC).", "a crystal's single points in VASP, in r²SCAN+rVV10, r²SCAN, PBEsol and the LDA, with Bader's charges by critic2 (12 atoms): 179 s on 16 vCPUs (AMD EPYC).", "a crystal's HSE06 single point in VASP, after one in r²SCAN+rVV10 (12 atoms): 1,148 s on 32 vCPUs (AMD EPYC).", "a crystal's r²SCAN+rVV10 relaxation in VASP, with steps from PET-MAD, 2 runs (12 atoms): 330 to 446 s each on 8 vCPUs (Intel Xeon)."]}